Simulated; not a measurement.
{"formula": "La7AsCl12", "space_group": "R-3", "property": "magnetic ground state among collinear orders", "method": {"name": "r²SCAN+rVV10", "program": "dft", "known_error": "On oxides and halides that come out as metals without a U in our tests, it told rightly whether a magnet has a net moment or is an antiferromagnet in 25 of 44, and gave moments to 32 of 38 that have no magnetic order. Its competing phases and elements may have used any of our builds. Put on one zero, their energies agreed within 0.13 meV per atom in nine of ten, but about one magnetic run in fifty ended in another state."}, "notes": ["The moments are spins alone, and a site's is that within a sphere whose radius is about 0.4 of its atom's shortest bond.", "A label such as La1 counts that element's sites, in the structure's order.", "The polarisation is averaged over about 0.1 eV.", "Without a U, r²SCAN+rVV10 can turn an insulating oxide or halide with moments into a metal.", "r²SCAN+rVV10 can give a metal moments that are too large, or that the real one lacks, and can choose the wrong order."], "caution": "Some of these results are doubtful; see the notes after them.", "values": {"magnetic_order": "ferromagnetic", "kind_of_order_is_decided_in_this_method": false, "net_moment_μB_per_formula_unit": 0.23, "magnetisation_T": 0.004, "site_moments_μB": {"La1": 0.07}, "spin_polarisation_at_fermi_level_percent": 7, "list_of_orders": [{"order": "parallel spins", "energy_meV_per_magnetic_atom": 0}, {"order": "no moments", "energy_meV_per_magnetic_atom": 12.8}]}, "structure": {"cell": {"a": 14.873, "c": 9.783}, "sites": [["La", "3a", 0, 0, 0], ["La", "18f", 0.0449, 0.1735, 0.3325], ["As", "3b", 0, 0, 0.5], ["Cl", "18f", 0.0268, 0.5864, 0.1659], ["Cl", "18f", 0.047, 0.1826, 0.8448]], "relaxed_in": "r²SCAN+rVV10", "starting_structure": "a calculated one from the Alexandria database"}, "ground_state": {"method": "r²SCAN+rVV10", "program": "dft", "energy_above_hull_meV_per_atom": 71}, "notes_on_the_results": {"notes": ["By their coarse meshes of k-points, the list's energies can be several meV off.", "The magnetic order is undecided, since no order with opposed spins was tried. The values are for parallel spins.", "This is the lowest state found from two collinear starts. The list's distances and energies, per magnetic atom, are from rougher runs with fewer k-points, on the structure relaxed from parallel spins. With the full k-points, and relaxed only where that promised a gain, the best other state lies 5.3 meV per magnetic atom higher. Most of the moment lies outside the spheres of the atoms that count as magnetic, so these energies aren't couplings between those atoms' spins. The atoms that count as magnetic here are 1/7 of the La."]}}